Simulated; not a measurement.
{"material": "β-Al₁.₂₅In₀.₅Ga₀.₂₅O₃/β-Al₀.₂₅Ga₁.₇₅O₃ on β-Al₁.₂₅In₀.₅Ga₀.₂₅O₃(010)", "family": "junctions of β-Ga₂O₃'s alloys", "design": {"substrate": "beta-Al1.25In0.5Ga0.25O3", "face": "010", "first": "beta-Al1.25In0.5Ga0.25O3", "second": "beta-Al0.25Ga1.75O3"}, "junction": "β-Al₁.₂₅In₀.₅Ga₀.₂₅O₃/β-Al₀.₂₅Ga₁.₇₅O₃ on β-Al₁.₂₅In₀.₅Ga₀.₂₅O₃(010)", "structure": "β-gallia", "substrate": "β-Al₁.₂₅In₀.₅Ga₀.₂₅O₃", "face": "(010)", "method": {"program": "dft", "version": "0.2.0 for most permittivities and relaxations of superlattices", "settings": "PAW at 520 eV. Each layer is relaxed in r²SCAN as a strained bulk crystal. Its band edges are those of a dielectric-dependent hybrid, which is PBE0 with its share of exact exchange set once to the inverse of the layer's electronic permittivity in r²SCAN. r²SCAN adds the shifts from a finer k-mesh and from spin–orbit coupling. The potentials at the atoms of an r²SCAN superlattice line up the two layers, whose middles are held while the interfaces relax, and the barriers are the mean of its two interfaces'."}, "check_against_measurements": {"summary": "The barrier for electrons was compared with 10 measured junctions of β-(Al,Ga)₂O₃ on β-Ga₂O₃ (Bhuiyan et al., 2020, 2021 and 2023; Wakabayashi et al., 2018), each a valence offset from photoemission plus measured gaps, with up to 52% Al, which was rounded to eighths. Its mean error was 0.07 eV in a value and 0.12 eV in a change between two junctions, but nine of the ten come from one laboratory and are uncertain by 0.15 to 0.2 eV, and four are on (100), which isn't offered here since its calculated value depends by up to 0.2 eV on where the alloy's cell is cut. The barrier for holes, on which the type of alignment rests, failed its check, and the face's effect, alloys with In or more Al, other substrates and the gaps are unchecked.", "properties": {"barrier for electrons": {"bar": "met", "least_change_taken_as_resolved": "0.2 eV"}}, "failed": {"barrier for holes": "an error in a change of 0.133 eV, against a bar of 0.06 and 0.125 for predicting no change"}}, "warnings": "An alloy is one small ordered cell, the interfaces are undoped, and the atoms don't vibrate. Whether a layer could be grown, or would relax its strain, separate or take another structure, is untested.", "definitions": "The barrier for electrons is the second layer's conduction edge less the first's, and that for holes is the first's valence edge less the second's. Of the four methods, the last is the result, and the only one that the check against measurements speaks of. The substrate only sets the lattice in the plane. Strain is positive under tension, against a lattice that in an alloy is interpolated linearly between calculated ones.", "barriers_from_the_first_layer_into_the_second_eV": {"r²SCAN": {"electrons": -0.198, "holes": 0.038}, "HSE06": {"electrons": -0.109, "holes": 0.016}, "dielectric-dependent hybrid": {"electrons": -0.204, "holes": -0.187}, "that hybrid with spin–orbit coupling": {"electrons": -0.205, "holes": -0.188}}, "calculated_alignment": "straddling (type I)", "layers": [{"material": "β-Al₁.₂₅In₀.₅Ga₀.₂₅O₃", "is_an_ordered_model_of_an_alloy": true, "strains_along_the_cell_vectors_in_the_plane_percent": [0.0, 0.0], "principal_strains_in_the_plane_percent": [0.0, 0.0], "strain_along_the_growth_percent": 0.45, "mean_bonds_A": {"In–O": 2.138, "Al–O": 1.974, "Al–O in tetrahedra": 1.783, "Ga–O in tetrahedra": 1.825}, "electronic_permittivity_r2scan": 3.32, "share_of_exact_exchange": 0.301, "orbitals_of_the_edges_r2scan": {"valence": {"O 2p": 0.969, "Al 3p": 0.019}, "conduction": {"O 2s": 0.272, "O 2p": 0.115, "In 5s": 0.267, "In 5p": 0.021, "Al 3s": 0.172, "Al 3p": 0.009, "Ga 4s": 0.142}}, "gap_eV": {"r²SCAN": 3.273, "HSE06": 4.345, "dielectric-dependent hybrid": 5.589, "that hybrid with spin–orbit coupling": 5.591}, "structure_before_relaxing_A": {"symbols": ["O", "O", "O", "O", "O", "O", "O", "O", "O", "O", "O", "O", "In", "In", "Al", "Al", "Al", "Al", "Al", "Ga"], "cell": [[5.796, 0.0, 0.0], [-2.772943, 12.023382, 0.0], [0.0, 0.0, 3.052]], "positions": [[0.180024, 1.983858, 0.0], [2.783429, 2.080045, 0.0], [0.114192, 5.963597, 0.0], [2.908865, 6.059784, 0.0], [0.239628, 9.943337, 0.0], [2.843033, 10.039524, 0.0], [4.295336, 0.048094, 1.526], [1.6261, 3.931646, 1.526], [4.229504, 4.027833, 1.526], [-1.206447, 7.995549, 1.526], [1.396957, 8.091736, 1.526], [-1.272279, 11.975288, 1.526], [3.033255, 4.08795, 0.0], [-0.010198, 7.935432, 0.0], [1.376273, 1.923741, 1.526], [1.646784, 10.099641, 1.526], [4.358255, 1.082104, 0.0], [-1.335198, 10.941277, 0.0], [0.051273, 4.929586, 1.526], [2.971784, 7.093795, 1.526]]}, "structure_after_relaxing_A": {"symbols": ["O", "O", "O", "O", "O", "O", "O", "O", "O", "O", "O", "O", "In", "In", "Al", "Al", "Al", "Al", "Al", "Ga"], "cell": [[5.796, 0.0, 0.0], [-2.772943, 12.023382, 0.0], [0.0, 0.0, 3.065629]], "positions": [[0.158764, 1.756572, 0.0], [2.737411, 1.861389, 0.0], [0.141021, 5.768634, 0.0], [2.864373, 6.169412, 0.0], [0.282814, 10.167092, 0.0], [2.852048, 10.274099, 0.0], [4.307648, 0.109487, 1.532814], [1.438601, 3.718016, 1.532814], [4.353495, 3.993403, 1.532814], [-1.283507, 8.101518, 1.532814], [1.555545, 8.332977, 1.532814], [-1.294039, 11.923771, 1.532814], [2.961758, 4.014825, 0.0], [0.090115, 7.97095, 0.0], [1.30202, 1.74214, 1.532814], [1.69919, 10.295278, 1.532814], [4.338214, 0.999492, 0.0], [-1.320694, 11.020765, 0.0], [0.05937, 4.84334, 1.532814], [2.986421, 7.170659, 1.532814]]}}, {"material": "β-Al₀.₂₅Ga₁.₇₅O₃", "is_an_ordered_model_of_an_alloy": true, "strains_along_the_cell_vectors_in_the_plane_percent": [0.19, 1.16], "principal_strains_in_the_plane_percent": [-0.06, 1.77], "strain_along_the_growth_percent": -0.75, "mean_bonds_A": {"Al–O": 1.948, "Ga–O": 2.0, "Ga–O in tetrahedra": 1.848}, "electronic_permittivity_r2scan": 3.68, "share_of_exact_exchange": 0.272, "orbitals_of_the_edges_r2scan": {"valence": {"O 2p": 0.984, "Ga 4p": 0.006, "Ga 3d": 0.006}, "conduction": {"O 2s": 0.311, "O 2p": 0.027, "Al 3s": 0.039, "Ga 4s": 0.607, "Ga 4p": 0.015}}, "gap_eV": {"r²SCAN": 3.114, "HSE06": 4.252, "dielectric-dependent hybrid": 5.198, "that hybrid with spin–orbit coupling": 5.199}, "structure_before_relaxing_A": {"symbols": ["O", "O", "O", "O", "O", "O", "O", "O", "O", "O", "O", "O", "Al", "Ga", "Ga", "Ga", "Ga", "Ga", "Ga", "Ga"], "cell": [[5.796, 0.0, 0.0], [-2.772943, 12.023382, 0.0], [0.0, 0.0, 3.007673]], "positions": [[0.180024, 1.983858, 0.0], [2.783429, 2.080045, 0.0], [0.114192, 5.963597, 0.0], [2.908865, 6.059784, 0.0], [0.239628, 9.943337, 0.0], [2.843033, 10.039524, 0.0], [4.295336, 0.048094, 1.503837], [1.6261, 3.931646, 1.503837], [4.229504, 4.027833, 1.503837], [-1.206447, 7.995549, 1.503837], [1.396957, 8.091736, 1.503837], [-1.272279, 11.975288, 1.503837], [3.033255, 4.08795, 0.0], [-0.010198, 7.935432, 0.0], [1.376273, 1.923741, 1.503837], [1.646784, 10.099641, 1.503837], [4.358255, 1.082104, 0.0], [-1.335198, 10.941277, 0.0], [0.051273, 4.929586, 1.503837], [2.971784, 7.093795, 1.503837]]}, "structure_after_relaxing_A": {"symbols": ["O", "O", "O", "O", "O", "O", "O", "O", "O", "O", "O", "O", "Al", "Ga", "Ga", "Ga", "Ga", "Ga", "Ga", "Ga"], "cell": [[5.796, 0.0, 0.0], [-2.772943, 12.023382, 0.0], [0.0, 0.0, 3.000324]], "positions": [[0.183749, 2.005344, 0.0], [2.818975, 2.155907, 0.0], [0.099716, 5.950078, 0.0], [2.906575, 5.975268, 0.0], [0.22977, 9.928314, 0.0], [2.85485, 10.068382, 0.0], [4.303845, 0.052115, 1.500162], [1.654724, 3.946533, 1.500162], [4.176371, 4.064207, 1.500162], [-1.23043, 7.95064, 1.500162], [1.407678, 8.079799, 1.500162], [-1.263585, 12.01559, 1.500162], [3.014641, 4.101657, 0.0], [-0.004779, 7.895268, 0.0], [1.410986, 1.94181, 1.500162], [1.634869, 10.110152, 1.500162], [4.372796, 1.108228, 0.0], [-1.333609, 10.956709, 0.0], [0.026887, 4.891861, 1.500162], [2.966539, 7.035957, 1.500162]]}}], "superlattice": {"thicknesses_A": {"β-Al₀.₂₅Ga₁.₇₅O₃": 10.5, "β-Al₁.₂₅In₀.₅Ga₀.₂₅O₃": 10.7}, "atoms_held": [2, 5, 9, 12, 16, 19, 22, 25, 29, 32, 36, 39, 44, 47, 50, 53, 58, 61, 64, 67, 71, 74, 78, 81, 85, 88, 93, 96, 100, 103, 107, 110, 113, 116, 121, 124, 127, 130, 135, 138], "structure_before_relaxing_A": {"symbols": ["O", "O", "O", "O", "O", "O", "O", "O", "O", "O", "O", "O", "O", "O", "O", "O", "O", "O", "O", "O", "O", "O", "O", "O", "O", "O", "O", "O", "O", "O", "O", "O", "O", "O", "O", "O", "O", "O", "O", "O", "O", "O", "Al", "Al", "Al", "Al", "Ga", "Ga", "Ga", "Ga", "Ga", "Ga", "Ga", "Ga", "Ga", "Ga", "Ga", "Ga", "Ga", "Ga", "Ga", "Ga", "Ga", "Ga", "Ga", "Ga", "Ga", "Ga", "Ga", "Ga", "O", "O", "O", "O", "O", "O", "O", "O", "O", "O", "O", "O", "O", "O", "O", "O", "O", "O", "O", "O", "O", "O", "O", "O", "O", "O", "O", "O", "O", "O", "O", "O", "O", "O", "O", "O", "O", "O", "O", "O", "O", "O", "In", "In", "In", "In", "In", "In", "In", "Al", "Al", "Al", "Al", "Al", "Al", "Al", "Al", "Al", "Al", "Al", "Al", "Al", "Al", "Al", "Al", "Al", "Al", "Ga", "Ga", "Ga"], "cell": [[5.796, 0.0, 0.0], [-2.772943, 12.023382, 0.0], [0.0, 0.0, 21.230835]], "positions": [[0.183749, 2.005344, 0.0], [0.183749, 2.005344, 3.000324], [0.183749, 2.005344, 6.000648], [0.183749, 2.005344, 9.000972], [2.818975, 2.155907, 3.000324], [2.818975, 2.155907, 6.000648], [2.818975, 2.155907, 9.000972], [0.099716, 5.950078, 0.0], [0.099716, 5.950078, 3.000324], [0.099716, 5.950078, 6.000648], [0.099716, 5.950078, 9.000972], [2.906575, 5.975268, 3.000324], [2.906575, 5.975268, 6.000648], [2.906575, 5.975268, 9.000972], [0.22977, 9.928314, 0.0], [0.22977, 9.928314, 3.000324], [0.22977, 9.928314, 6.000648], [0.22977, 9.928314, 9.000972], [2.85485, 10.068382, 3.000324], [2.85485, 10.068382, 6.000648], [2.85485, 10.068382, 9.000972], [4.303845, 0.052115, 1.500162], [4.303845, 0.052115, 4.500486], [4.303845, 0.052115, 7.50081], [1.654724, 3.946533, 1.500162], [1.654724, 3.946533, 4.500486], [1.654724, 3.946533, 7.50081], [1.654724, 3.946533, 10.501134], [4.176371, 4.064207, 1.500162], [4.176371, 4.064207, 4.500486], [4.176371, 4.064207, 7.50081], [-1.23043, 7.95064, 1.500162], [-1.23043, 7.95064, 4.500486], [-1.23043, 7.95064, 7.50081], [-1.23043, 7.95064, 10.501134], [1.407678, 8.079799, 1.500162], [1.407678, 8.079799, 4.500486], [1.407678, 8.079799, 7.50081], [-1.263585, 12.01559, 1.500162], [-1.263585, 12.01559, 4.500486], [-1.263585, 12.01559, 7.50081], [-1.263585, 12.01559, 10.501134], [3.014641, 4.101657, 0.0], [3.014641, 4.101657, 3.000324], [3.014641, 4.101657, 6.000648], [3.014641, 4.101657, 9.000972], [-0.004779, 7.895268, 3.000324], [-0.004779, 7.895268, 6.000648], [-0.004779, 7.895268, 9.000972], [1.410986, 1.94181, 1.500162], [1.410986, 1.94181, 4.500486], [1.410986, 1.94181, 7.50081], [1.634869, 10.110152, 1.500162], [1.634869, 10.110152, 4.500486], [1.634869, 10.110152, 7.50081], [1.634869, 10.110152, 10.501134], [4.372796, 1.108228, 0.0], [4.372796, 1.108228, 3.000324], [4.372796, 1.108228, 6.000648], [4.372796, 1.108228, 9.000972], [-1.333609, 10.956709, 3.000324], [-1.333609, 10.956709, 6.000648], [-1.333609, 10.956709, 9.000972], [0.026887, 4.891861, 1.500162], [0.026887, 4.891861, 4.500486], [0.026887, 4.891861, 7.50081], [2.966539, 7.035957, 1.500162], [2.966539, 7.035957, 4.500486], [2.966539, 7.035957, 7.50081], [2.966539, 7.035957, 10.501134], [0.158764, 1.756572, 12.033949], [0.158764, 1.756572, 15.099578], [0.158764, 1.756572, 18.165207], [2.737411, 1.861389, 12.033949], [2.737411, 1.861389, 15.099578], [2.737411, 1.861389, 18.165207], [2.737411, 1.861389, 0.0], [0.141021, 5.768634, 12.033949], [0.141021, 5.768634, 15.099578], [0.141021, 5.768634, 18.165207], [2.864373, 6.169412, 12.033949], [2.864373, 6.169412, 15.099578], [2.864373, 6.169412, 18.165207], [2.864373, 6.169412, 0.0], [0.282814, 10.167092, 12.033949], [0.282814, 10.167092, 15.099578], [0.282814, 10.167092, 18.165207], [2.852048, 10.274099, 12.033949], [2.852048, 10.274099, 15.099578], [2.852048, 10.274099, 18.165207], [2.852048, 10.274099, 0.0], [4.307648, 0.109487, 10.501134], [4.307648, 0.109487, 13.566763], [4.307648, 0.109487, 16.632392], [4.307648, 0.109487, 19.698021], [1.438601, 3.718016, 13.566763], [1.438601, 3.718016, 16.632392], [1.438601, 3.718016, 19.698021], [4.353495, 3.993403, 10.501134], [4.353495, 3.993403, 13.566763], [4.353495, 3.993403, 16.632392], [4.353495, 3.993403, 19.698021], [-1.283507, 8.101518, 13.566763], [-1.283507, 8.101518, 16.632392], [-1.283507, 8.101518, 19.698021], [1.555545, 8.332977, 10.501134], [1.555545, 8.332977, 13.566763], [1.555545, 8.332977, 16.632392], [1.555545, 8.332977, 19.698021], [-1.294039, 11.923771, 13.566763], [-1.294039, 11.923771, 16.632392], [-1.294039, 11.923771, 19.698021], [2.961758, 4.014825, 12.033949], [2.961758, 4.014825, 15.099578], [2.961758, 4.014825, 18.165207], [0.090115, 7.97095, 12.033949], [0.090115, 7.97095, 15.099578], [0.090115, 7.97095, 18.165207], [0.090115, 7.97095, 0.0], [1.30202, 1.74214, 10.501134], [1.30202, 1.74214, 13.566763], [1.30202, 1.74214, 16.632392], [1.30202, 1.74214, 19.698021], [1.69919, 10.295278, 13.566763], [1.69919, 10.295278, 16.632392], [1.69919, 10.295278, 19.698021], [4.338214, 0.999492, 12.033949], [4.338214, 0.999492, 15.099578], [4.338214, 0.999492, 18.165207], [-1.320694, 11.020765, 12.033949], [-1.320694, 11.020765, 15.099578], [-1.320694, 11.020765, 18.165207], [-1.320694, 11.020765, 0.0], [0.05937, 4.84334, 10.501134], [0.05937, 4.84334, 13.566763], [0.05937, 4.84334, 16.632392], [0.05937, 4.84334, 19.698021], [2.986421, 7.170659, 13.566763], [2.986421, 7.170659, 16.632392], [2.986421, 7.170659, 19.698021]]}, "structure_after_relaxing_A": {"symbols": ["O", "O", "O", "O", "O", "O", "O", "O", "O", "O", "O", "O", "O", "O", "O", "O", "O", "O", "O", "O", "O", "O", "O", "O", "O", "O", "O", "O", "O", "O", "O", "O", "O", "O", "O", "O", "O", "O", "O", "O", "O", "O", "Al", "Al", "Al", "Al", "Ga", "Ga", "Ga", "Ga", "Ga", "Ga", "Ga", "Ga", "Ga", "Ga", "Ga", "Ga", "Ga", "Ga", "Ga", "Ga", "Ga", "Ga", "Ga", "Ga", "Ga", "Ga", "Ga", "Ga", "O", "O", "O", "O", "O", "O", "O", "O", "O", "O", "O", "O", "O", "O", "O", "O", "O", "O", "O", "O", "O", "O", "O", "O", "O", "O", "O", "O", "O", "O", "O", "O", "O", "O", "O", "O", "O", "O", "O", "O", "O", "O", "In", "In", "In", "In", "In", "In", "In", "Al", "Al", "Al", "Al", "Al", "Al", "Al", "Al", "Al", "Al", "Al", "Al", "Al", "Al", "Al", "Al", "Al", "Al", "Ga", "Ga", "Ga"], "cell": [[5.796, 0.0, 0.0], [-2.772943, 12.023382, 0.0], [0.0, 0.0, 21.230835]], "positions": [[0.21674, 1.89736, -0.100017], [0.197128, 1.988401, 2.973948], [0.183749, 2.005344, 6.000648], [0.231835, 1.898322, 9.076337], [2.812624, 2.14065, 2.995779], [2.818975, 2.155907, 6.000648], [2.798582, 2.119545, 9.045449], [0.106872, 5.822843, -0.089566], [0.097092, 5.93801, 2.971995], [0.099716, 5.950078, 6.000648], [0.123805, 5.945338, 9.070823], [2.877911, 5.939327, 3.023587], [2.906575, 5.975268, 6.000648], [2.881526, 5.951972, 8.991085], [0.256167, 10.122646, -0.075483], [0.239632, 9.944236, 2.993759], [0.22977, 9.928314, 6.000648], [0.243191, 9.968078, 8.994214], [2.85294, 10.125686, 2.988273], [2.85485, 10.068382, 6.000648], [2.853628, 10.13581, 9.026976], [4.304332, 0.095142, 1.475651], [4.303845, 0.052115, 4.500486], [4.307842, 0.075645, 7.515544], [1.645123, 3.906221, 1.485351], [1.654724, 3.946533, 4.500486], [1.64878, 3.935466, 7.49891], [1.523461, 3.833641, 10.400555], [4.156269, 4.042752, 1.522714], [4.176371, 4.064207, 4.500486], [4.186634, 4.06141, 7.470548], [-1.309013, 7.972431, 1.641417], [-1.23043, 7.95064, 4.500486], [-1.229617, 7.933991, 7.481229], [-1.261521, 8.020141, 10.355744], [1.47343, 8.136308, 1.580924], [1.407678, 8.079799, 4.500486], [1.415114, 8.084915, 7.492561], [-1.264473, 11.971942, 1.421181], [-1.263585, 12.01559, 4.500486], [-1.254498, 12.007032, 7.505601], [-1.26994, 11.994626, 10.586049], [2.986156, 4.042143, 0.046989], [3.004232, 4.070855, 3.020351], [3.014641, 4.101657, 6.000648], [3.005287, 4.054878, 8.934194], [0.006585, 7.914608, 3.042038], [-0.004779, 7.895268, 6.000648], [0.024139, 7.934225, 8.941781], [1.398675, 1.887494, 1.448459], [1.410986, 1.94181, 4.500486], [1.399382, 1.915119, 7.525014], [1.693429, 10.188243, 1.448619], [1.634869, 10.110152, 4.500486], [1.640658, 10.149149, 7.517934], [1.682342, 10.206766, 10.56647], [4.364318, 1.090319, -0.070605], [4.375758, 1.109762, 2.99734], [4.372796, 1.108228, 6.000648], [4.372693, 1.107582, 9.040791], [-1.316032, 10.975069, 2.97457], [-1.333609, 10.956709, 6.000648], [-1.318047, 10.990069, 9.042278], [0.015454, 4.851276, 1.478674], [0.026887, 4.891861, 4.500486], [0.028856, 4.916149, 7.528103], [2.950371, 6.994356, 1.535993], [2.966539, 7.035957, 4.500486], [2.965759, 7.028844, 7.495865], [2.979205, 7.090479, 10.428246], [0.168808, 1.834994, 12.054759], [0.158764, 1.756572, 15.099578], [0.160831, 1.812949, 18.157893], [2.758917, 1.918489, 12.027682], [2.737411, 1.861389, 15.099578], [2.749519, 1.891216, 18.168659], [2.787857, 2.101969, -0.070153], [0.103091, 5.717929, 12.038868], [0.141021, 5.768634, 15.099578], [0.080496, 5.719328, 18.179282], [2.878934, 6.193992, 12.03069], [2.864373, 6.169412, 15.099578], [2.823805, 6.162904, 18.149067], [2.869434, 5.976521, -0.012511], [0.259541, 10.117695, 12.078225], [0.282814, 10.167092, 15.099578], [0.281755, 10.141831, 18.163925], [2.892202, 10.216071, 12.110585], [2.852048, 10.274099, 15.099578], [2.863858, 10.262278, 18.144138], [2.888735, 10.220717, -0.103703], [4.307019, 0.105005, 10.578106], [4.311691, 0.106423, 13.567087], [4.307648, 0.109487, 16.632392], [4.309849, 0.074458, 19.627752], [1.462356, 3.730472, 13.557543], [1.438601, 3.718016, 16.632392], [1.513623, 3.80214, 19.787136], [4.283925, 4.062774, 10.295086], [4.34899, 3.971844, 13.549306], [4.353495, 3.993403, 16.632392], [4.244901, 4.036734, 19.896994], [-1.274467, 8.084095, 13.551034], [-1.283507, 8.101518, 16.632392], [-1.339157, 8.049574, 19.700037], [1.470824, 8.170054, 10.40698], [1.529106, 8.315374, 13.548565], [1.555545, 8.332977, 16.632392], [1.531393, 8.277031, 19.713432], [-1.284972, 11.952786, 13.581158], [-1.294039, 11.923771, 16.632392], [-1.271021, 11.980031, 19.664115], [3.00406, 4.073943, 11.965112], [2.961758, 4.014825, 15.099578], [2.987195, 4.046505, 18.214925], [0.047388, 7.903036, 11.974799], [0.090115, 7.97095, 15.099578], [0.071761, 7.924157, 18.185837], [0.007048, 7.946155, 0.035242], [1.376389, 1.848337, 10.565164], [1.315666, 1.7811, 13.58799], [1.30202, 1.74214, 16.632392], [1.371338, 1.828791, 19.649106], [1.684399, 10.270273, 13.591638], [1.69919, 10.295278, 16.632392], [1.691003, 10.244938, 19.64271], [4.358716, 1.046094, 12.070623], [4.338214, 0.999492, 15.099578], [4.352373, 1.022311, 18.143252], [-1.310682, 11.023221, 12.076592], [-1.320694, 11.020765, 15.099578], [-1.312146, 11.015356, 18.158548], [-1.315601, 11.02687, -0.077693], [0.047493, 4.858553, 10.471758], [0.059727, 4.823709, 13.57627], [0.05937, 4.84334, 16.632392], [0.023166, 4.797126, 19.718108], [2.977026, 7.181401, 13.567493], [2.986421, 7.170659, 16.632392], [2.944811, 7.077756, 19.738381]]}}, "run_times": ["r²SCAN relaxation of a strained layer in the DFT code, 2 runs (20 atoms): 27 to 37 s each on 16 vCPUs (AMD EPYC).", "r²SCAN bands and permittivity of a strained layer in the DFT code, 2 runs (20 atoms): 73 to 132 s each on 16 vCPUs (AMD EPYC).", "r²SCAN, HSE06, dielectric-dependent hybrid and spin–orbit levels of a strained layer in the DFT code, 2 runs (20 atoms): 72 to 204 s each on 16 vCPUs (AMD EPYC, Intel Xeon).", "r²SCAN relaxation of the superlattice (140 atoms): 226 s on 16 vCPUs (Intel Xeon)."]}